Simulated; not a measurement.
{"formula": "Sc8AsP3Te4", "space_group": "R-3m", "property": "relaxed structure and formation energy", "method": {"name": "r²SCAN", "program": "dft", "known_error": "On compounds other than oxides and halides in our tests, it missed measured formation enthalpies by 0.06 eV per atom and volumes by 1.6% on average. Its competing phases and elements may have used any of our builds. Put on one zero, their energies agreed within 0.13 meV per atom in nine of ten, but about one magnetic run in fifty ended in another state."}, "notes": ["A learned potential took the relaxation's first steps, and DFT finished it. No distortion of lower symmetry was looked for, except any that an order of spins or orbitals brings, so the crystal may be unstable against one.", "The values with spin–orbit coupling rest on a further run, with no atom moved. All the others leave it out.", "The hull is built from a list of measured and predicted phases of these elements, in the same method. Most of those were relaxed by a learned potential and then loosely by DFT, which in a few left the potential's cell as it was.", "In our tests the cohesive energies of 22 transition metals missed by 0.4 eV per atom on average, and a compound carries its elements' errors in proportion.", "The states at the Fermi level are averaged over about 0.1 eV.", "A label such as Sc1 counts that element's sites, in the structure's order.", "The formation energy is relative to hcp Sc (ferromagnetic in r²SCAN, unlike the real metal; the moments lower that metal by about 40 meV per Sc atom), black As (not its usual form), black P (measured enthalpies usually start from red P or else from white P, which lies higher) and trigonal Te.", "Our list of phases has no other structure of this formula, so none was compared."], "values": {"formation_energy_eV_per_atom": -1.561, "energy_above_hull_meV_per_atom": 38, "cohesive_energy_eV_per_atom": 4.96, "band_gap_eV": 0.0, "states_at_fermi_level_per_eV_per_atom": 0.45, "unenhanced_sommerfeld_coefficient_mJ_per_K2_per_mol_of_atoms": 1.07, "density_g_per_cm3": 4.86, "volume_Å3_per_atom": 22.17, "magnetic_order": "none", "formation_energy_with_spin_orbit_eV_per_atom": -1.556, "band_gap_with_spin_orbit_eV": 0.0, "states_at_fermi_level_with_spin_orbit_per_eV_per_atom": 0.45, "dimensions_of_bonding": 3, "is_polar": false, "nearest_neighbours_Å": {"Sc–P": 2.64, "Sc–As": 2.69, "Sc–Te": 2.95}, "neighbours": {"Sc1": "3 P at 2.65 Å, 3 Te at 2.99 Å and 3 Sc at 3.54 Å [ScP₃Te₃ octahedron, angles 82 to 96°]", "Sc2": "2 P at 2.64 Å, 1 As at 2.69 Å, 3 Te (1 at 2.95 and 2 at 3.00 Å) and 3 Sc (1 at 3.54 and 2 at 3.61 Å) [ScP₂AsTe₃ octahedron, angles 82 to 96°]", "As": "6 Sc at 2.69 Å", "P": "6 Sc (4 at 2.64 and 2 at 2.65 Å)", "Te1": "6 Sc at 2.95 Å", "Te2": "6 Sc (2 at 2.99 and 4 at 3.00 Å)"}, "lowest_mixture_of_other_formulas": [{"formula": "Sc2PTe", "space_group": "P6_3/mmc", "share_of_atoms": 0.75, "formation_energy_eV_per_atom": -1.615, "structure_is_by_analogy": true}, {"formula": "Sc2AsTe", "space_group": "P6_3/mmc", "share_of_atoms": 0.25, "formation_energy_eV_per_atom": -1.547, "structure_is_by_analogy": true}], "energy_above_that_mixture_meV_per_atom": 38}, "structure": {"cell": {"a": 7.846, "c": 19.959}, "sites": [["Sc", "6c", 0, 0, 0.2647], ["Sc", "18h", 0.1636, 0.8364, 0.5972], ["As", "3a", 0, 0, 0], ["P", "9e", 0.5, 0, 0], ["Te", "3b", 0, 0, 0.5], ["Te", "9d", 0.5, 0, 0.5]], "relaxed_in": "r²SCAN", "before_relaxation": {"source": "a calculated one from the Alexandria database", "space_group": "R-3m", "cell": {"a": 7.842, "c": 20.016}, "sites": [["Sc", "6c", 0, 0, 0.2649], ["Sc", "18h", 0.1632, 0.8368, 0.5973], ["As", "3a", 0, 0, 0], ["P", "9e", 0.5, 0, 0], ["Te", "3b", 0, 0, 0.5], ["Te", "9d", 0.5, 0, 0.5]]}}, "notes_on_the_results": {"notes": ["Through its 3 P and 3 Te, Sc1 shares edges with 12 Sc, and corners with 6 Sc (Sc–P/Te–Sc 180°). Through its 1 As, 2 P and 3 Te, Sc2 shares edges with 12 Sc, and corners with 6 Sc (Sc–P/As/Te–Sc 180°).", "No lower state came from starting with parallel or opposed spins."]}, "run_times": {"relaxation_and_ground_state": ["The learned potential PET-MAD, first guess at the structure, which DFT may not use (16 atoms): 16 s on 4 vCPUs (AMD EPYC).", "r²SCAN single point, 8 runs (16 atoms): from 11 s (98 k-points, light settings) to 31 s (98 k-points, spin-polarised, light settings) on 4 vCPUs (AMD EPYC), summing to 3.0 min.", "r²SCAN single point, 3 runs: from 9 s (32 atoms, 49 k-points, spin-polarised, light settings) to 22 s (16 atoms, 700 k-points) on 16 vCPUs (AMD EPYC), summing to 41 s.", "r²SCAN relaxation (16 atoms, 5×5×5 k-mesh, 4 steps): 11 s on 16 vCPUs (AMD EPYC).", "r²SCAN single point with band energies (16 atoms, 5×5×5 k-mesh, bands at 90 k-points): 18 s on 16 vCPUs (AMD EPYC).", "r²SCAN single point with density of states (16 atoms, 4×4×4 k-mesh, 8×8×8 k-mesh for the density of states): 9 s on 16 vCPUs (AMD EPYC).", "r²SCAN+SOC single point with density of states (16 atoms, 4×4×4 k-mesh, 8×8×8 k-mesh for the density of states): 30 s on 16 vCPUs (AMD EPYC).", "Together these used 42 vCPU-minutes."]}}